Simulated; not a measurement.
{"formula": "SrZnHf2N4", "space_group": "Cmcm", "property": "Seebeck coefficient against doping and temperature", "of": {"carriers": "holes"}, "method": {"name": "Boltzmann equation at a constant relaxation time, on HSE06's bands with spin–orbit coupling, as our own script fitted them to its levels and r²SCAN's", "program": "The DFT code and BoltzTraP2 26.3.1", "known_error": "In our tests on 16 doped crystals with gaps under 1 eV in r²SCAN, it missed 66 measured coefficients by 20 μV/K in the median, and nine in ten by under 70. Our checks add no k-points between the lines that a note describes, so a value can occasionally be off by several times what they show, above all where many bands cross near an edge, as in a supercell."}, "notes": ["Each mass is that of one parabolic band with as many holes and the same conductivity or Seebeck coefficient.", "The values without an axis are for grains of all orientations side by side.", "While one sign of carrier conducts, the coefficient depends on how the relaxation time changes with energy, and not on its length. The second set of values has scattering in proportion to the density of states, which in doped crystals missed measurements by more, nearly always falling short, and sometimes had the wrong sign.", "Doping only moves the Fermi level in the static crystal's bands, which is crude at 10²¹ per cm³. Phonon drag and polarons are left out, and whether the crystal can be so doped or so heated isn't calculated."], "caution": "Some of these results are doubtful; see the notes after them.", "values": {"net_doping_per_cm3": [1e+18, 1e+19, 1e+20, 1e+21], "seebeck_coefficient_microvolt_per_K": {"300 K": [433, 244, 135, 88], "600 K": [635, 440, 269, 136], "900 K": [730, 532, 341, 171]}, "seebeck_coefficient_with_scattering_by_density_of_states_microvolt_per_K": {"300 K": [366, 171, -2, 39], "600 K": [489, 292, 108, 41], "900 K": [578, 380, 190, 71]}, "seebeck_coefficient_by_axis_microvolt_per_K": {"a": {"300 K": [417, 225, 102, 92], "600 K": [608, 414, 247, 142], "900 K": [721, 524, 336, 180]}, "b": {"300 K": [426, 235, 109, 80], "600 K": [613, 418, 249, 139], "900 K": [722, 525, 336, 178]}, "c": {"300 K": [490, 306, 200, 86], "600 K": [685, 489, 303, 130], "900 K": [743, 545, 349, 159]}}, "conductivity_over_relaxation_time_1e18_per_ohm_m_s": {"300 K": [0.049, 0.47, 3.0, 18], "600 K": [0.026, 0.25, 2.3, 17], "900 K": [0.019, 0.19, 1.9, 16]}, "conductivity_over_relaxation_time_by_axis_1e18_per_ohm_m_s": {"a": {"300 K": [0.092, 0.86, 4.7, 21], "600 K": [0.039, 0.38, 3.2, 21], "900 K": [0.027, 0.27, 2.5, 21]}, "b": {"300 K": [0.026, 0.25, 1.5, 6.7], "600 K": [0.012, 0.12, 0.99, 6.6], "900 K": [0.0083, 0.082, 0.78, 6.5]}, "c": {"300 K": [0.03, 0.3, 2.9, 26], "600 K": [0.027, 0.27, 2.6, 23], "900 K": [0.023, 0.23, 2.3, 21]}}, "undoped_seebeck_coefficient_microvolt_per_K": {"900 K": -442}, "undoped_seebeck_coefficient_with_scattering_by_density_of_states_microvolt_per_K": {"900 K": -732}, "undoped_seebeck_coefficient_by_axis_microvolt_per_K": {"a": {"900 K": -575}, "b": {"900 K": -629}, "c": {"900 K": null}}, "undoped_conductivity_over_relaxation_time_1e18_per_ohm_m_s": {"900 K": 0.00037}, "undoped_conductivity_over_relaxation_time_by_axis_1e18_per_ohm_m_s": {"a": {"900 K": 0.00065}, "b": {"900 K": 0.00023}, "c": {"900 K": 0.00022}}, "undoped_carriers_of_each_sign_per_cm3": {"900 K": 5000000000000000.0}, "fermi_level_below_the_valence_band_top_eV": {"300 K": [-0.07, 0.0, 0.08, 0.2], "600 K": [-0.23, -0.11, 0.02, 0.18], "900 K": [-0.43, -0.25, -0.07, 0.15]}, "conductivity_mass_in_electron_masses": {"300 K": [0.57, 0.6, 0.93, 1.6], "600 K": [1.1, 1.1, 1.2, 1.6], "900 K": [1.5, 1.5, 1.5, 1.8]}, "seebeck_mass_in_electron_masses": {"300 K": [0.63, 0.65, 1.1, 3.1], "600 K": [1.5, 1.5, 1.8, 2.7], "900 K": [2.1, 2.1, 2.2, 2.5]}, "highest_power_factor_over_relaxation_time_1e10_W_per_m_K2_s": {"300 K": 15, "600 K": 32, "900 K": 47}, "doping_at_that_power_factor_per_cm3": {"300 K": 7e+20, "600 K": 9e+20, "900 K": 1e+21}, "seebeck_coefficient_at_that_power_factor_microvolt_per_K": {"300 K": 103, "600 K": 141, "900 K": 171}, "gap_of_these_bands_eV": 1.57}, "structure": {"cell": {"a": 3.307, "b": 11.067, "c": 11.354}, "sites": [["Sr", "4c", 0, 0.1017, 0.25], ["Zn", "4c", 0, 0.834, 0.25], ["Hf", "8f", 0, 0.3661, 0.0506], ["N", "4a", 0, 0, 0], ["N", "4c", 0, 0.4301, 0.25], ["N", "8f", 0, 0.2585, 0.6022]], "relaxed_in": "r²SCAN", "starting_structure": "a calculated one from the Alexandria database"}, "ground_state": {"method": "r²SCAN", "program": "dft", "energy_above_hull_meV_per_atom": 0, "magnetic_order": "none"}, "notes_on_the_results": {"notes": ["The bands are r²SCAN's, corrected by a fit to HSE06's own levels at 41 k-points. Near the edges the fit misses a point that is left out of it by about 6 meV, on average.", "The bands have a gap of 1.57 eV, against a gap of 0.99 eV in r²SCAN with spin–orbit coupling.", "Within 0.3 eV of their top, the valence bands have maxima at Γ (one valley), at Γ (one valley, 0.12 eV lower) and at Γ (one valley, 0.30 eV lower).", "The sums count the calculated bands' states within 1.2 eV of the band edges, with BoltzTraP2's limit on the Fermi function's argument (fd._FD_XMAX) set to 60. For the second set, our script finds the mean squared velocity at each energy in bins of 0.005 meV, on up to eight randomly shifted k-meshes.", "BoltzTraP2 interpolated the bands from 664 k-points that symmetry leaves distinct, and misses further points near the edges by about 2 meV. The crystal's lattice planes lie up to 11.4 Å apart, so each k-point near a band edge was put on a line of 16 across the zone, at right angles to those planes. As a check, the sums were repeated with lines of half as many, and with a Fourier series that is smoother from one line to the next, each time with other random shifts. That changes the given tables of Seebeck coefficients and conductivities by 3% or less, with a coefficient's size taken as at least 86 μV/K and at most 500. Any that it changes by over 5%, or doesn't give, is null, as is an axis's coefficient wherever its conductivity is. So is any mass or power factor that rests on one, or itself changes by over 10%, or whose best doping isn't settled.", "The undoped values hang on the gap, and the coefficient above all on the assumption that electrons and holes have the same relaxation time. At 900 K they hold only for a perfect crystal, since a real one's defects can outnumber so few carriers. At 300 and 600 K so few carriers cross the gap that they aren't given.", "The highest power factor is sought among the dopings of 10¹⁷ to 10²¹ per cm³ that give the coefficient the carriers' own sign, and leave the Fermi level within 0.5 eV of the gap. At 900 K it is still rising at one of those limits.", "The remaining notes are on the crystal's structure and ground state.", "At its size, the gap in r²SCAN is typically 20 to 40% too narrow, by our tests, and can be under half the real one."]}, "run_times": {"this_property": ["r²SCAN+SOC single point with band energies, 5 runs (16 atoms, 96 k-points): from 23 s (bands at 11 k-points) to 61 s (bands at 85 k-points) on 16 vCPUs (Intel Xeon), summing to 3.7 min.", "Gaussian-process model of a hybrid's correction to the bands, 3 runs: 1 to 2 s each on 4 vCPUs, summing to 4 s.", "HSE06+SOC single point with band energies, 4 runs (16 atoms, 24 k-points, light settings): from 72 s (bands at 9 k-points) to 3.1 min (bands at 6 k-points) on 32 vCPUs, summing to 7.5 min.", "r²SCAN+SOC single point with band energies, 6 runs (16 atoms, 96 k-points): from 83 s to 2.6 min (both of those: bands at 80 k-points) on 16 vCPUs (Intel Xeon), summing to 12 min.", "BoltzTraP2, band interpolation and Boltzmann transport, 3 runs (16 atoms, 9 bands): from 13 s (362 irreducible k-points) to 19 s (664 irreducible k-points) on 4 vCPUs (Intel Xeon), summing to 50 s.", "BoltzTraP2, band interpolation and search for valleys (16 atoms, 9 bands, 192 irreducible k-points): 3 s on 4 vCPUs (Intel Xeon).", "Together these used 8.1 vCPU-hours."]}}